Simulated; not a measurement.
{"formula": "C12H17NO3S", "space_group": "P-1", "property": "spin–orbit splittings at the band edges", "method": {"name": "r²SCAN with spin–orbit coupling", "program": "dft", "known_error": "In our tests on 11 semiconductors with no atom heavier than tellurium, r²SCAN's split-off energies were typically 5% under the measured ones (in Carrier and Wei, arXiv:cond-mat/0403409), while its gaps are usually too narrow, and its spin splittings have had only one test against measurement (Sakano et al., arXiv:1205.3005)."}, "notes": ["The bands, and so the gap, were made self-consistent with spin–orbit coupling, with no atom moved.", "The crystal has an inversion, which with time reversal keeps every level twofold, so no band's spins are split.", "Coordinates of k are in the reciprocal axes of the conventional cell.", "The remaining notes are on the crystal's structure and ground state.", "In a crystal of molecules, the gap in r²SCAN+rVV10 was typically 35 to 45% narrower than by G₀W₀ in our tests."], "structure": {"cell": {"a": 8.002, "b": 9.281, "c": 9.407, "alpha": 85.17, "beta": 72.47, "gamma": 64.83}, "sites": [["C", "2i", -0.0007, 0.3884, 0.207], ["C", "2i", -0.0027, 0.799, 0.5449], ["C", "2i", 0.1389, 0.2641, 0.4043], ["C", "2i", 0.1379, 0.3562, 0.2796], ["C", "2i", 0.1367, 0.6744, 0.74], ["C", "2i", 0.1363, 0.7689, 0.6169], ["C", "2i", 0.1792, 0.1516, 0.7919], ["C", "2i", 0.2675, 0.92, 0.124], ["C", "2i", 0.3972, 0.0951, 0.7402], ["C", "2i", 0.454, 0.331, 0.6818], ["C", "2i", 0.4805, 0.8084, 0.0903], ["C", "2i", 0.4819, 0.5469, 0.2844], ["H", "2i", -0.0049, 0.8724, 0.4489], ["H", "2i", -0.0033, 0.4619, 0.1113], ["H", "2i", 0.1096, 0.2552, 0.7323], ["H", "2i", 0.1202, 0.1853, 0.9111], ["H", "2i", 0.143, 0.0554, 0.7727], ["H", "2i", 0.1807, 0.8684, 0.2047], ["H", "2i", 0.2459, 0.2435, 0.4612], ["H", "2i", 0.223, 0.9379, 0.0229], ["H", "2i", 0.2462, 0.4022, 0.2381], ["H", "2i", 0.2363, 0.0354, 0.1712], ["H", "2i", 0.2446, 0.8156, 0.5788], ["H", "2i", 0.3774, 0.5896, 0.2208], ["H", "2i", 0.4261, 0.5002, 0.3898], ["H", "2i", 0.4299, 0.1441, 0.9931], ["H", "2i", 0.4534, 0.0693, 0.6196], ["H", "2i", 0.4669, -0.0141, 0.7932], ["H", "2i", 0.5117, 0.6936, 0.0433], ["O", "2i", 0.2577, 0.5785, 0.975], ["O", "2i", 0.387, 0.7506, 0.8021], ["O", "2i", 0.4035, 0.3423, 0.5679], ["N", "2i", 0.4546, 0.2142, 0.7765], ["S", "2i", 0.322, 0.6248, 0.8244]], "relaxed_in": "r²SCAN+rVV10", "starting_structure": "a measured one from the Crystallography Open Database"}, "values": {"r²SCAN_gap_without_the_coupling_eV": 3.97, "r²SCAN_gap_with_the_coupling_eV": 3.97, "valence_top_at": "near k = (0.12, −0.17, 0.54)", "conduction_bottom_at": "near k = (0.25, −0.33, 0.25)", "valence_spin_splitting_meV": 0, "valence_spin_splitting_coefficient_α_eV_Å": 0, "conduction_spin_splitting_meV": 0, "conduction_spin_splitting_coefficient_α_eV_Å": 0}, "ground_state": {"method": "r²SCAN+rVV10", "program": "dft", "energy_above_hull_meV_per_atom": 169, "magnetic_order": "none"}, "notes_on_the_results": {"notes": ["Without the coupling, neither edge is a threefold level that lies clear of the other bands, so no split-off energy is given.", "The remaining notes are on the crystal's structure and ground state.", "Its volume ends 8% smaller than in the measured structure from which it began. The calculation leaves out thermal and zero-point expansion."]}, "run_times": {"this_property": ["r²SCAN single point, 2 runs (68 atoms): 8 s (18 k-points) and 15 s (75 k-points) on 16 vCPUs (AMD EPYC).", "r²SCAN single point with band energies, 3 runs (68 atoms, 18 k-points): from 11 s (bands at 15 k-points) to 29 s (bands at 98 k-points) on 16 vCPUs (AMD EPYC), summing to 60 s.", "r²SCAN+SOC single point with band energies (68 atoms, 18 k-points, with a search for the band edges over many further k-points): 1.8 min on 16 vCPUs (Intel Xeon).", "Together these used 50 vCPU-minutes."]}}